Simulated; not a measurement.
{"formula": "Rb2CoRh2S4", "space_group": "Fmmm", "property": "effective masses", "method": {"name": "r²SCAN without spin–orbit coupling or phonons, as the bare bands' conductivity masses, averaged over each edge's carriers at 300 K", "program": "The DFT code and BoltzTraP2 26.3.1", "known_error": "We have no test on magnets, whose masses depend strongly on the functional."}, "notes": ["A carrier's mass is the harmonic mean over directions.", "The distance to the next band is the least at one k-point, among the states within 0.1 eV of the edge.", "A density-of-states mass is that of one band with both spins which would hold as many carriers.", "The moments are held in their order, which a real crystal may have lost at 300 K. Another order, even of nearly the same energy, can halve or double a heavy mass.", "Values are capped at 50 mₑ. A heavier mass is only rough, and the interpolation's noise can make it far too light.", "Coordinates of k are in the reciprocal axes of the conventional cell.", "The remaining notes are on the crystal's structure and ground state.", "r²SCAN's large moments can open a gap in a chalcogenide or pnictide of Fe, Co or Ni that is really a metal, as FeSe is, though a real gap may also be over twice as wide.", "r²SCAN can choose the wrong magnetic order, or give one to a crystal that really has none."], "caution": "Some of these results are doubtful; see the notes after them.", "structure": {"cell": {"a": 6.034, "b": 9.975, "c": 14.031}, "sites": [["Rb", "8i", 0, 0, 0.3401], ["Co", "4a", 0, 0, 0], ["Rh", "8e", 0.25, 0.25, 0], ["S", "16m", 0, 0.1603, 0.1092]], "relaxed_in": "r²SCAN", "starting_structure": "a calculated one from the Open Quantum Materials Database"}, "values": {"electron_mass_mₑ": 2.3, "electron_masses_by_direction_mₑ": {"along a": 0.96, "along b": 4.1, "along c": "over 50"}, "electron_density_of_states_mass_mₑ": 4.8, "effective_density_of_conduction_states_at_300_K_per_cm3": 2.6e+20, "conduction_bottom_at": "zone-boundary point k = (0.5, 0.5, 0.5)", "distance_to_the_next_conduction_band_of_its_spin_eV": 0.22, "distance_to_the_conduction_bottom_of_the_other_spin_eV": 0.36, "hole_mass_mₑ": 1.7, "hole_masses_by_direction_mₑ": {"along a": 1.4, "along b": 2.0, "along c": 2.0}, "hole_density_of_states_mass_mₑ": 1.4, "effective_density_of_valence_states_at_300_K_per_cm3": 4.3e+19, "valence_top_at": "zone-boundary point k = (0, 1, 1)", "distance_to_the_next_valence_band_of_its_spin_eV": 0.14, "distance_to_the_valence_top_of_the_other_spin_eV": 0.27}, "ground_state": {"method": "r²SCAN", "program": "dft", "energy_above_hull_meV_per_atom": 0, "magnetic_order": "ferromagnetic", "kind_of_order_is_decided_in_this_method": false}, "notes_on_the_results": {"notes": ["Electrons, whose edge lies at the zone-boundary point k = (0.5, 0.5, 0.5): 0.96 mₑ along a, 4.06 along b and 81 along c, with a harmonic mean of 2.31. Their density-of-states mass, that of one band with both spins which would hold as many carriers as all their valleys do, is 4.77 mₑ. At the edge's own wavevector, the next band of its spin lies 0.33 eV higher. Among the states within 0.1 eV of the edge, that vertical distance falls to about 0.22 eV. The other spin's edge lies about 0.36 eV higher.", "HSE06 puts the conduction bottom at zone-boundary point k = (0, 1, 0), so the electrons' masses may differ from these.", "The gap of these bands, 0.37 eV, is well under HSE06's, 1.14, but HSE06 can overstate the gaps of such compounds, so either may be the nearer.", "The real crystal may be a metal, without these band edges.", "The remaining notes are on the crystal's structure and ground state.", "The magnetic order is undecided, since the lowest states are too close to rank with confidence.", "The gap depends on the order: in r²SCAN and on the same k-points, another state, with opposed spins and no net moment, has a gap that is 0.07 eV wider."]}, "run_times": {"this_property": ["r²SCAN single point with band energies, 5 runs (9 atoms, 192 k-points, spin-polarised): from 7 s (bands at 48 k-points) to 38 s (bands at 320 k-points) on 16 vCPUs, summing to 2.1 min.", "r²SCAN single point with band energies (9 atoms, 192 k-points, bands at 1 k-point, spin-polarised): 22 s on 4 vCPUs (Intel Xeon).", "BoltzTraP2, band interpolation and Boltzmann transport (9 atoms, 6 bands, 536 irreducible k-points): 6 s on 4 vCPUs (Intel Xeon).", "Together these used 35 vCPU-minutes."]}}